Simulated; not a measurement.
{"formula": "Tl3La2BiS6", "space_group": "C2/m", "property": "refractive index and optical absorption", "method": {"name": "r²SCAN with spin–orbit coupling, by independent particles, with the shift that would give HSE06's gap without the coupling, and without excitons, local fields or phonons", "program": "dft", "known_error": "In our tests it missed 15 measured gaps of compounds of Tl, Pb or Bi by 0.4 eV on average, mostly too low, and eight refractive indices were 4% too high."}, "notes": ["Each transition is smeared by 0.1 eV, which limits how well an onset is placed.", "r²SCAN misplaces the f levels of La, so the transitions from or to them are unreliable.", "The remaining notes are on the crystal's structure and ground state.", "Without spin–orbit coupling, the gap in r²SCAN+rVV10 of a compound of Pb, Bi or Po can be far wider than the real one, as it is in PbTe and Bi₂Te₃.", "With spin–orbit coupling a gap in r²SCAN+rVV10 is usually too narrow, so it needn't be nearer the real one than the gap without."], "caution": "Some of these results are doubtful; see the notes after them.", "structure": {"cell": {"a": 7.276, "b": 12.6, "c": 7.751, "beta": 108.23}, "sites": [["Tl", "2a", 0, 0, 0], ["Tl", "4g", 0, 0.3322, 0], ["La", "4h", 0, 0.1666, 0.5], ["Bi", "2d", 0, 0.5, 0.5], ["S", "4i", 0.2421, 0, 0.7118], ["S", "8j", 0.2338, 0.3358, 0.7087]], "relaxed_in": "r²SCAN+rVV10", "starting_structure": "a calculated one from the Alexandria database"}, "values": {"refractive_index_at_long_wavelengths": 2.91, "electronic_permittivity": 8.46, "refractive_index_at_589_nm": 3.62, "refractive_index_at_589_nm_by_polarisation": {"along b": 3.53, "at 53° from a": 3.58, "at 35° from c": 3.73}, "birefringence_at_long_wavelengths": 0.024, "birefringence_at_589_nm": 0.202, "abbe_number": null, "onset_of_direct_absorption_at_1_per_μm_eV": 2.09, "onset_above_band_gap_eV": 0.64, "onset_of_direct_absorption_at_10_per_μm_eV": 2.29, "direct_absorption_at_589_nm_per_μm": 1.2, "efficiency_of_an_ideal_solar_cell_0.5_μm_thick_by_direct_absorption_percent": 13.4}, "ground_state": {"method": "r²SCAN+rVV10", "program": "dft", "energy_above_hull_meV_per_atom": 12, "magnetic_order": "none"}, "notes_on_the_results": {"notes": ["Every transition is moved up by 0.32 eV, which without the coupling would make the least direct gap 2.45 eV, as in HSE06. The coupling narrows r²SCAN's least direct gap by 0.41 eV, to 1.71 eV, which the shift makes 2.04 eV. It narrows r²SCAN's band gap by 0.40 eV, and the same change turns the 1.85 eV in HSE06 into 1.45 eV.", "The absorption at 589 nm is rough: near that height above the edge, a sum on this k-mesh without the coupling can give over three times the converged absorption. The absorption that is given below without the coupling is the converged one.", "The polarisations' onsets lie close together: their spread, from where one reaches 1 per μm to where all do, is 0.07 eV.", "Up to 9 eV, the mean ε₂, smoothed by 0.1 eV, has a peak of 12 at 4.7 eV.", "Light of 589 nm lies above the direct gap, so the index there is the real part of a complex one, which we haven't tested and which can change fast with the wavelength. The mean index rises by 0.2256 from 656 to 486 nm, for an Abbe number of 11.6, which doesn't count, since the crystal absorbs at or near those wavelengths.", "Sunlight (AM1.5G) offers 30.9 mA/cm² above the band gap of 1.45 eV, of which a film 500 nm thick on a mirror, with no reflection at its front, absorbs 12.8 by direct transitions. With only the radiative loss of a perfect absorber with that gap, a film's efficiency would be 13.4%. With so indirect a gap a real film also absorbs with a phonon's help, as silicon does, and could be far more efficient.", "Without the coupling, by the same functional and shift, absorption would reach 1 per μm at 2.57 eV, which is 0.72 eV above its band gap of 1.85 eV; the spread between polarisations would be 0.13 eV; the index at 589 nm would be 3.15; a film's efficiency would be 7.8%."]}, "run_times": {"this_property": ["r²SCAN single point, 2 runs (12 atoms): 10 s (30 k-points) and 30 s (5×5×5 k-mesh) on 4 vCPUs (Intel Xeon).", "r²SCAN single point with band energies (12 atoms, 30 k-points, bands at 77 k-points): 11 s on 16 vCPUs (Intel Xeon).", "r²SCAN single point with band energies (12 atoms, 30 k-points, bands at 31 k-points): 11 s on 4 vCPUs (AMD EPYC).", "HSE06 single point with band energies (12 atoms, 30 k-points, bands at 4 k-points): 24 s on 16 vCPUs (Intel Xeon).", "r²SCAN+SOC single point with band energies (12 atoms, 30 k-points, with a search for the band edges over many further k-points): 34 s on 16 vCPUs (Intel Xeon).", "r²SCAN+SOC single point with independent-particle optics (12 atoms, 36 k-points, 972-point k-mesh for the optics, 282 bands): 12 min on 16 vCPUs (Intel Xeon).", "r²SCAN single point with independent-particle optics (12 atoms, 36 k-points, 972-point k-mesh for the optics, 141 bands): 82 s on 16 vCPUs (Intel Xeon).", "r²SCAN single point with independent-particle optics (12 atoms, 60 k-points, 30-point k-mesh for the optics, 141 bands, k·p interpolation between the k-points): 4.0 min on 4 vCPUs (Intel Xeon).", "Together these used 4.3 vCPU-hours."]}}